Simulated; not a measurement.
{"material": "amorphous SiO₂/largely crystalline HfO₂ with an oxide layer of 75% La and 25% Lu", "family": "dipole layers between amorphous silica and largely crystalline hafnia", "design": {"dopant": "Lu", "codopant": "La", "share": 75}, "added_cations_1e14_per_cm2": {"La": 5.44, "Lu": 1.81}, "method": "Learned potentials made this structure. NEP89 quenched the two films, and PET-MAD relaxed them, and then, with every mass set to 25 u, melted the middle of the stack at 5000 K, held it at 3200 K for 4.5 ps, cooled it to 1400 K in 9 ps and then to 100 K, and relaxed it. r²SCAN at 500 eV (PAW, Γ point, dipole correction) then relaxed it for up to 12 steps, towards 0.12 eV/Å. Atoms tagged 0 stayed where the potentials put them, and those tagged 2 moved as one body. The undoped stacks' and crystalline oxides' values were calculated beforehand in the DFT code, with the same PAW files. A threshold shift is the vacuum step of a blank, which is the same stack with a layer of HfO₂, less this stack's.", "check_against_measurements": "This method missed its check: for six elements, differences between mean shifts were 0.32 V off, where 0.25 was allowed and predicting no change gives 0.44. That supports a large change's direction, and not its size. The other quantities are unchecked. No measured shift was compared for Lu.", "limits": "There is no silicon channel, gate metal or fixed charge, and the layer was put at the interface by hand. The potentials have no explicit long-range electrostatics. PET-MAD's energies favour large dipoles more than r²SCAN's do, so it probably exaggerates differences between layers. The slab's free faces can set its gap. The melt's height is fixed by an assumed volume for each oxide, which the added thickness mostly repeats.", "note": "This is one small glass. Its step scatters from glass to glass by 0.6 to 1.2 V, depending on the layer, so only the mean of many is a prediction. A state's shares are as the DFT code divides it among the atoms, and another division would give other shares.", "zero_of_the_shifts": "The blank only adds HfO₂ to HfO₂, which should shift nothing, yet its vacuum step lies 0.26 ± 0.05 V from that of the stack with no layer, for an unknown cause. So the zero of these shifts is unsure by about that much, and those from the blank were mostly more negative than the measured ones.", "threshold_shift_of_all_cells_V": {"mean": -0.518, "standard_error": 0.065, "cells": 128, "mean_from_the_stack_with_no_layer": -0.254}, "r2SCAN": {"vacuum_step_hafnia_less_silica_eV": -2.891, "slab_gap_eV": 2.995, "highest_filled_state_shares": {"O": 0.94, "Si": 0.03, "Hf": 0.0, "La": 0.02, "Lu": 0.0}, "lowest_empty_state_shares": {"O": 0.12, "Si": 0.0, "Hf": 0.07, "La": 0.81, "Lu": 0.0}, "threshold_shift_V": 1.508, "largest_force_left_eV_per_angstrom": 0.508, "dopants": {"La": {"effective_coordination_number": 5.52, "oxygen_bond_angstrom": 2.446, "share_of_its_oxygens_on_Si": 0.47, "share_of_its_oxygens_on_Hf": 0.63}, "Lu": {"effective_coordination_number": 4.17, "oxygen_bond_angstrom": 2.155, "share_of_its_oxygens_on_Si": 0.78, "share_of_its_oxygens_on_Hf": 0.22}}, "Si_O_Si_bridges": 38, "oxygens_on_one_Si": 20, "O_O_bonds": 0}, "structure_from_the_learned_potentials": {"cell_angstrom": [10.5, 10.5, 30.0], "elements": "O O O O O O O O Si O Si O O O Si O Si O O Si O Si O O Si Si Si O O O Si O O O Si O Si O O O Si O O O O O O O O Si Si Si Si O Si O O O O Si O O Si O Si O Si O O O Si Si Hf O O Hf Hf O O O O Hf O O O O O Hf O Hf O O O O Hf O O Hf O Hf O Hf O O O O O O Hf O O O O Hf Hf Hf O Hf O O Hf O O O Hf O Hf O O O Hf Hf O O Hf O Hf O O O Hf O Hf O La Lu O O La La O O Lu O La O O O O O La La O O", "tags": "00101010110110110010100000011110010101010110100010100010111100111010101121212222121221211112112121121212221122221211212211212212212211211112121111111111111111111111", "positions_angstrom": [[5.346, 7.885, 5.818], [6.791, 5.822, 6.218], [6.772, 8.516, 9.653], [0.037, 2.566, 7.033], [4.672, 4.955, 11.34], [3.437, 4.273, 8.452], [6.441, 2.458, 15.36], [1.665, 0.792, 6.065], [5.259, 1.47, 10.929], [6.488, 0.542, 10.441], [1.586, 2.216, 6.827], [6.619, 4.978, 12.869], [0.414, 9.458, 12.126], [2.336, 8.826, 7.564], [7.407, 10.043, 9.556], [1.667, 3.282, 10.3], [7.77, 0.373, 6.666], [4.191, 5.452, 6.194], [7.128, 4.721, 10.15], [1.474, 7.513, 8.04], [10.423, 6.674, 13.372], [8.383, 5.905, 6.488], [7.542, 0.557, 8.262], [5.347, 9.317, 8.014], [9.937, 8.491, 6.277], [5.214, 8.133, 9.128], [2.143, 9.734, 6.203], [4.376, 3.441, 17.38], [8.47, 6.63, 19.289], [4.428, 0.334, 11.764], [9.662, 10.207, 11.469], [5.153, 6.782, 8.213], [8.458, 3.424, 8.353], [2.106, 1.563, 12.173], [2.932, 2.97, 9.267], [5.997, 2.716, 11.674], [5.375, 6.476, 6.616], [10.206, 0.396, 17.34], [8.534, 5.994, 8.113], [3.218, 8.872, 12.9], [9.028, 3.075, 6.855], [4.38, 9.649, 16.533], [9.698, 5.023, 10.251], [8.937, 9.77, 6.367], [8.416, 2.127, 13.545], [9.098, 7.178, 5.741], [3.725, 9.862, 5.762], [1.899, 6.135, 7.26], [8.928, 9.804, 10.086], [8.52, 4.809, 9.223], [9.942, 2.693, 13.759], [2.922, 4.879, 7.022], [5.168, 9.394, 6.385], [10.449, 7.977, 7.732], [7.107, 9.408, 13.315], [0.84, 8.941, 5.498], [4.28, 8.409, 10.421], [10.189, 1.249, 11.132], [8.437, 9.883, 12.558], [0.92, 2.303, 11.441], [6.382, 10.398, 5.952], [2.355, 1.893, 8.214], [4.419, 9.197, 11.882], [4.205, 2.197, 9.922], [1.182, 6.12, 17.462], [8.192, 1.866, 6.158], [2.853, 10.16, 16.592], [2.261, 3.598, 6.23], [1.664, 7.234, 9.589], [8.988, 4.465, 6.003], [7.391, 1.414, 14.574], [6.173, 4.341, 11.393], [3.995, 2.483, 24.076], [9.267, 1.106, 19.817], [2.706, 4.236, 24.446], [4.386, 5.228, 13.35], [1.33, 4.235, 22.977], [0.208, 9.485, 22.68], [7.988, 5.978, 22.486], [7.982, 9.48, 22.485], [7.392, 8.379, 14.573], [3.992, 9.483, 24.077], [2.913, 1.265, 16.123], [5.461, 5.984, 22.679], [5.146, 7.733, 24.498], [6.444, 3.884, 20.846], [2.734, 9.483, 22.494], [4.499, 2.488, 15.748], [8.485, 6.055, 16.433], [10.08, 5.867, 20.449], [9.074, 4.162, 20.099], [7.952, 7.732, 24.438], [6.807, 0.711, 20.899], [2.466, 6.352, 18.393], [1.329, 7.736, 22.978], [1.297, 2.242, 18.739], [2.701, 0.733, 24.448], [0.596, 0.206, 19.098], [9.931, 9.106, 19.558], [3.998, 5.983, 24.074], [2.38, 10.036, 18.206], [6.581, 4.234, 22.971], [4.135, 1.729, 19.797], [10.392, 7.736, 24.502], [5.148, 4.234, 24.499], [2.704, 7.736, 24.45], [0.053, 5.436, 18.465], [3.71, 4.315, 20.088], [9.24, 9.483, 24.069], [2.738, 5.987, 22.493], [0.21, 2.485, 22.68], [5.456, 9.485, 22.681], [6.432, 7.733, 17.544], [9.242, 2.484, 24.07], [7.966, 2.55, 20.473], [5.283, 3.4, 19.157], [5.144, 0.734, 24.501], [2.379, 2.678, 20.299], [7.951, 0.736, 24.434], [10.391, 0.734, 24.498], [8.139, 9.71, 20.308], [0.408, 1.566, 14.402], [7.954, 4.236, 24.447], [6.851, 8.159, 20.746], [6.574, 0.735, 22.969], [7.984, 2.492, 22.486], [8.47, 4.868, 17.976], [0.213, 5.986, 22.685], [10.395, 4.232, 24.5], [0.567, 7.481, 16.842], [1.327, 0.735, 22.976], [9.242, 5.982, 24.072], [1.755, 0.695, 20.814], [9.163, 3.089, 17.358], [6.576, 7.735, 22.968], [4.407, 7.41, 20.018], [2.869, 6.154, 20.299], [9.826, 3.914, 14.802], [1.253, 4.452, 20.852], [2.736, 2.481, 22.494], [6.299, 6.912, 19.257], [5.458, 2.485, 22.681], [8.377, 1.211, 17.583], [7.61, 9.969, 18.393], [0.987, 5.912, 11.213], [5.527, 8.143, 15.707], [6.974, 2.328, 18.684], [2.574, 5.769, 12.937], [3.961, 9.972, 20.283], [8.576, 5.759, 14.052], [3.86, 3.626, 14.374], [0.11, 3.372, 12.412], [1.736, 10.449, 13.388], [8.136, 0.573, 15.744], [8.949, 8.345, 17.123], [6.457, 5.042, 18.46], [6.428, 0.302, 13.877], [1.184, 7.237, 20.783], [5.875, 8.707, 12.508], [1.938, 9.487, 15.438], [0.893, 2.869, 16.427], [1.824, 7.146, 14.584], [4.461, 6.649, 14.777], [1.539, 5.153, 16.229]]}, "structure_after_r2SCAN": {"cell_angstrom": [10.5, 10.5, 30.0], "elements": "O O O O O O O O Si O Si O O O Si O Si O O Si O Si O O Si Si Si O O O Si O O O Si O Si O O O Si O O O O O O O O Si Si Si Si O Si O O O O Si O O Si O Si O Si O O O Si Si Hf O O Hf Hf O O O O Hf O O O O O Hf O Hf O O O O Hf O O Hf O Hf O Hf O O O O O O Hf O O O O Hf Hf Hf O Hf O O Hf O O O Hf O Hf O O O Hf Hf O O Hf O Hf O O O Hf O Hf O La Lu O O La La O O Lu O La O O O O O La La O O", "tags": "00101010110110110010100000011110010101010110100010100010111100111010101121212222121221211112112121121212221122221211212211212212212211211112121111111111111111111111", "positions_angstrom": [[5.346, 7.885, 5.818], [6.791, 5.822, 6.218], [6.768, 8.513, 9.669], [0.037, 2.566, 7.033], [4.77, 5.055, 11.454], [3.437, 4.273, 8.452], [6.967, 2.185, 15.815], [1.665, 0.792, 6.065], [5.288, 1.526, 10.929], [6.465, 0.531, 10.438], [1.586, 2.216, 6.827], [6.783, 5.012, 12.88], [0.386, 9.707, 12.236], [2.336, 8.826, 7.564], [7.402, 10.04, 9.547], [1.63, 3.356, 10.216], [7.77, 0.373, 6.666], [4.191, 5.452, 6.194], [7.14, 4.768, 10.143], [1.474, 7.513, 8.04], [10.568, 6.786, 13.206], [8.383, 5.905, 6.488], [7.542, 0.557, 8.262], [5.347, 9.317, 8.014], [9.937, 8.491, 6.277], [5.214, 8.133, 9.128], [2.143, 9.734, 6.203], [4.807, 3.538, 17.285], [8.632, 7.077, 19.205], [4.433, 0.423, 11.811], [9.656, 10.331, 11.422], [5.153, 6.782, 8.213], [8.458, 3.424, 8.353], [2.078, 1.658, 12.017], [2.932, 2.97, 9.267], [6.064, 2.757, 11.648], [5.375, 6.476, 6.616], [10.395, 0.959, 17.317], [8.534, 5.994, 8.113], [3.19, 8.943, 12.833], [9.028, 3.075, 6.855], [4.735, 10.507, 16.379], [9.728, 5.028, 10.228], [8.937, 9.77, 6.367], [8.524, 2.159, 13.582], [9.098, 7.178, 5.741], [3.725, 9.862, 5.762], [1.899, 6.135, 7.26], [8.932, 9.788, 10.082], [8.52, 4.809, 9.223], [10.012, 2.85, 13.737], [2.922, 4.879, 7.022], [5.168, 9.394, 6.385], [10.449, 7.977, 7.732], [7.122, 9.495, 13.244], [0.84, 8.941, 5.498], [4.275, 8.471, 10.408], [10.135, 1.348, 10.963], [8.393, 10.068, 12.492], [0.859, 2.372, 11.318], [6.382, 10.398, 5.952], [2.355, 1.893, 8.214], [4.404, 9.281, 11.836], [4.205, 2.244, 9.952], [1.354, 6.591, 17.358], [8.192, 1.866, 6.158], [3.074, 10.609, 16.551], [2.261, 3.598, 6.23], [1.685, 7.239, 9.592], [8.988, 4.465, 6.003], [7.693, 1.277, 14.639], [6.252, 4.388, 11.426], [4.269, 2.962, 23.992], [9.593, 1.509, 19.941], [2.98, 4.715, 24.362], [4.551, 5.261, 13.458], [1.604, 4.714, 22.892], [0.482, 9.965, 22.596], [8.261, 6.458, 22.401], [8.256, 9.959, 22.401], [7.442, 8.443, 14.471], [4.266, 9.962, 23.993], [2.921, 1.696, 16.117], [5.735, 6.463, 22.594], [5.42, 8.212, 24.413], [6.722, 4.338, 20.778], [3.008, 9.963, 22.409], [4.864, 2.337, 15.843], [8.676, 6.426, 16.354], [10.288, 6.367, 20.361], [9.343, 4.646, 20.072], [8.226, 8.211, 24.354], [7.068, 1.185, 20.835], [2.634, 6.886, 18.288], [1.603, 8.215, 22.894], [1.555, 2.69, 18.671], [2.975, 1.213, 24.364], [0.804, 0.657, 19.029], [10.154, 9.521, 19.441], [4.272, 6.462, 23.99], [2.641, 10.416, 18.151], [6.855, 4.714, 22.887], [4.385, 2.18, 19.788], [10.666, 8.215, 24.417], [5.422, 4.713, 24.414], [2.978, 8.215, 24.365], [0.241, 5.94, 18.395], [3.929, 4.782, 19.888], [9.514, 9.962, 23.985], [3.011, 6.466, 22.408], [0.484, 2.965, 22.596], [5.73, 9.965, 22.597], [6.512, 8.214, 17.43], [9.516, 2.964, 23.986], [8.279, 2.99, 20.386], [5.556, 3.82, 19.106], [5.418, 1.214, 24.416], [2.62, 3.144, 20.211], [8.224, 1.215, 24.35], [10.664, 1.214, 24.414], [8.396, 10.182, 20.228], [0.551, 1.798, 14.391], [8.227, 4.716, 24.363], [7.074, 8.635, 20.659], [6.847, 1.214, 22.884], [8.258, 2.972, 22.402], [8.666, 5.303, 17.916], [0.487, 6.466, 22.601], [10.669, 4.712, 24.416], [0.712, 7.888, 16.643], [1.601, 1.214, 22.892], [9.516, 6.462, 23.988], [1.992, 1.161, 20.743], [9.347, 3.505, 17.346], [6.85, 8.214, 22.884], [4.629, 7.859, 19.949], [3.084, 6.614, 20.177], [9.864, 4.117, 14.708], [1.52, 4.938, 20.772], [3.01, 2.96, 22.41], [6.505, 7.375, 19.154], [5.732, 2.965, 22.596], [8.474, 1.64, 17.352], [7.831, 10.47, 18.332], [1.072, 5.852, 11.185], [5.537, 8.555, 15.585], [7.247, 2.746, 18.655], [2.68, 5.616, 13.111], [4.208, 10.431, 20.218], [8.662, 6.032, 13.959], [4.508, 3.511, 14.395], [0.096, 3.432, 12.324], [1.829, 10.678, 13.376], [8.605, 0.377, 15.63], [9.105, 8.781, 16.953], [6.64, 5.496, 18.38], [6.506, 0.346, 14.013], [1.435, 7.723, 20.72], [5.853, 8.824, 12.502], [2.36, 9.725, 15.415], [1.067, 3.261, 16.354], [1.985, 7.349, 14.4], [4.655, 6.877, 14.701], [1.724, 5.541, 16.194]]}, "run_times": ["melt and quench of 2 cells with the learned potential PET-MAD, 64 runs (164 atoms): 2,238 to 6,788 s each on 4 vCPUs (AMD EPYC, Intel Xeon).", "r²SCAN relaxation, 128 runs (164 atoms): 142 to 1,430 s each on 16 vCPUs (AMD EPYC, Intel Xeon).", "HSE06 single point, 4 runs (164 atoms): 454 to 847 s each on 16 vCPUs (AMD EPYC, Intel Xeon)."]}